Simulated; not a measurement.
{"formula": "Y3PdPt2InSn2", "space_group": "Amm2", "property": "plasma frequency and Fermi velocity", "method": {"name": "r²SCAN", "program": "The DFT code and BoltzTraP2 26.3.1", "known_error": "In our tests on 28 metals, its plasma frequencies missed the measured ones by 13% in the median and were mostly too high, most of all in the magnets Fe and FeSn, at 1.7 and 2.6 times the measured."}, "notes": ["BoltzTraP2 interpolated the bands from 190 irreducible k-points. The sums over the Fermi surface are at 300 K, without spin–orbit coupling. The plasma frequency is Drude's, unscreened. All electrons are taken to have one mean free path λ, which isn't calculated. Correlations that make electrons heavier are left out."], "structure": {"cell": {"a": 3.87, "b": 13.22, "c": 7.596}, "sites": [["Y", "2a", 0, 0, 0], ["Y", "4d", 0, 0.2028, 0.3828], ["Pd", "2a", 0, 0, 0.5953], ["Pt", "4e", 0.5, 0.1669, 0.0876], ["In", "2b", 0.5, 0, 0.3295], ["Sn", "4e", 0.5, 0.1302, 0.7171]], "relaxed_in": "r²SCAN", "starting_structure": "a calculated one from the Open Quantum Materials Database"}, "values": {"plasma_frequency_eV": 3.61, "rms_fermi_velocity_1e5_m_per_s": 5.44, "resistivity_times_mean_free_path_1e-16_ohm_m2": 21.2, "lowest_plasma_frequency_eV": 2.51, "highest_plasma_frequency_eV": 5.08, "resistivity_times_mean_free_path_along_best_axis_1e-16_ohm_m2": 11.1, "resistivity_times_mean_free_path_along_worst_axis_1e-16_ohm_m2": 41.1}, "ground_state": {"method": "r²SCAN", "program": "dft", "energy_above_hull_meV_per_atom": 0, "magnetic_order": "none"}, "notes_on_the_results": {"notes": ["The plasma frequency is 5.08 eV along a, 2.67 along c and 2.51 along b, with a root mean square of 3.61. On their own k-mesh, these sums have 0.36 states per eV and atom at the Fermi level.", "The resistivity times λ is 11.1 × 10⁻¹⁶ Ω m² along a, 36.9 along c and 41.1 along b, with a harmonic mean of 21.2."]}, "run_times": {"this_property": ["r²SCAN single point with band energies (9 atoms, 240 k-points, bands at 79 k-points): 36 s on 4 vCPUs (AMD EPYC).", "r²SCAN single point with band energies, 2 runs (9 atoms, 240 k-points): 17 s (bands at 190 k-points) and 35 s (bands at 320 k-points) on 16 vCPUs (AMD EPYC).", "BoltzTraP2, band interpolation and Boltzmann transport, 2 runs (9 atoms, 6 bands): 4 s (79 irreducible k-points) and 5 s (190 irreducible k-points) on 4 vCPUs (AMD EPYC).", "Together these used 17 vCPU-minutes."]}}